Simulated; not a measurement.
{"formula": "Nd3UO6Cl3", "space_group": "P6_3/m", "property": "electric field gradients and quadrupole couplings", "method": {"name": "r²SCAN", "program": "our DFT code", "known_error": "In our tests on 74 crystals, 83 quadrupole couplings of various elements lay typically 10% from the measured ones, and within 25% four times in five, though small ones can be far off."}, "notes": ["The gradients are for atoms at rest. Vzz is the tensor's principal value of largest size. A coupling is the size of eQVzz/h, for the isotope's tabulated quadrupole moment Q (Stone, IAEA, INDC(NDS)-0833, 2021). The gradients are calculated with harder PAW data than usual, which can change the gradients at elements other than U by about a tenth.", "Spin–orbit coupling is left out, which can move the gradients at and beside U. In our tests it moved some heavy elements' by next to nothing, and Bi's in Bi₂Se₃ by over half.", "Any hyperfine field from the 4f moments of Nd is left out.", "The remaining notes are on the crystal's structure and ground state.", "Nd is calculated as trivalent, with its 4f electrons held in the core, so their moment and levels are left out. Its PAW file is pslibrary's, regenerated with an added f projector that was set by agreement with VASP.", "Where empty 5f levels set the gap, that in r²SCAN can be far narrower than a hybrid functional's, and we haven't tested it against measurement.", "With spin–orbit coupling a gap in r²SCAN is usually too narrow, so it needn't be nearer the real one than the gap without.", "The ground state's values with spin–orbit coupling are our DFT code's without it, plus the changes that VASP finds in r²SCAN, since our DFT code can't add it with our PAW files that hold 4f electrons in the core."], "caution": "Some of these results are doubtful; see the notes after them.", "values": {"sites": {"Nd": {"Vzz_1e21_V_per_m2": null}, "U": {"Vzz_1e21_V_per_m2": -106, "asymmetry": 0.0, "Vzz_axis": "along c"}, "O": {"Vzz_1e21_V_per_m2": 1.13, "asymmetry": 0.29, "isotope": "17O", "quadrupole_coupling_size_MHz": 0.7, "highest_NQR_line_MHz": 0.207}, "Cl": {"Vzz_1e21_V_per_m2": -2.54, "asymmetry": 0.84, "isotope": "35Cl", "quadrupole_coupling_size_MHz": 5.02, "highest_NQR_line_MHz": 2.79}}}, "structure": {"cell": {"a": 9.412, "c": 5.552}, "sites": [["Nd", "6h", 0.4047, 0.0905, 0.25], ["U", "2c", "1/3", "2/3", 0.25], ["O", "12i", 0.151, 0.5164, 0.006], ["Cl", "6h", 0.0587, 0.8104, 0.25]], "relaxed_in": "r²SCAN", "starting_structure": "a calculated one from the Materials Project"}, "ground_state": {"method": "r²SCAN", "program": "our DFT code", "energy_above_hull_meV_per_atom": 0, "magnetic_order_without_4f_moments": "none"}, "notes_on_the_results": {"notes": ["In 10²¹ V/m², Vzz comes out as −3.34 (asymmetry 0.26) at Nd. That isn't given as a value, since the 4f electrons are frozen as a round shell, which leaves out their own gradient.", "Where the asymmetry is near 1, Vzz's sign and axis say little.", "The remaining notes are on the crystal's structure and ground state.", "The ground state's band edges weren't searched for again with spin–orbit coupling, so its gap with that may be too wide."]}, "run_times": {"this_property": ["Our DFT code, r²SCAN single point with electric field gradients (26 atoms, 112 k-points, 800 eV cutoff): 29 s on 16 vCPUs (AMD EPYC)."]}}